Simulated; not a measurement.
{"formula": "Hf3TeCl7", "space_group": "Cm", "property": "refractive index and optical absorption", "method": {"name": "r²SCAN+rVV10 by independent particles, moved to HSE06's gap, without excitons, local fields, phonons or spin–orbit coupling", "program": "dft", "known_error": "We have no test on magnets, and in our tests on 54 other crystals with direct gaps over 1.2 eV, it missed the refractive index measured below the gap by 3% on average."}, "notes": ["In a magnet one shift for all transitions is crude, and those within an ion's own shell, which colour many such crystals, are missing. Local fields would lower the index and the absorption most for light polarised perpendicular to its layers. In our tests on four layered semiconductors, that index less the one within the layers was 0.2 to 0.6 too high, so a large birefringence may be half the real one, and a small one many times too small or of the wrong sign. If p, d or f levels of Te form a band edge, spin–orbit coupling mixes them, which can brighten a weak or forbidden transition, though not one that parity forbids, and can shrink the spread between polarisations.", "The onsets share the error of HSE06's gap. We have no test on such magnets, and in our tests on 44 magnetic insulators of 3d metals HSE06 missed the measured gap by 0.7 eV on average.", "The remaining notes are on the crystal's structure and ground state.", "r²SCAN+rVV10 can choose the wrong magnetic order, or give one to a crystal that really has none."], "caution": "Some of these results are doubtful; see the notes after them.", "structure": {"cell": {"a": 12.601, "b": 7.04, "c": 6.754, "beta": 93.63}, "sites": [["Hf", "2a", 0, 0, 0], ["Hf", "4b", 0.226, 0.2118, 0.0085], ["Te", "2a", 0.1279, 0, 0.6844], ["Cl", "2a", 0.3194, 0, 0.2605], ["Cl", "2a", 0.655, 0, 0.809], ["Cl", "2a", 0.8252, 0, 0.2186], ["Cl", "4b", 0.0716, 0.2595, 0.2201], ["Cl", "4b", 0.3909, 0.2437, 0.8172]], "relaxed_in": "r²SCAN+rVV10", "starting_structure": "a calculated one from the Alexandria database"}, "values": {"refractive_index_at_long_wavelengths": 2.28, "electronic_permittivity": 5.19, "refractive_index_at_589_nm": 2.5, "refractive_index_at_589_nm_by_polarisation": {"along b": 2.38, "at 23° from c": 2.53, "at 27° from a": 2.58}, "birefringence_at_long_wavelengths": 0.23, "birefringence_at_589_nm": 0.209, "abbe_number": null, "onset_of_direct_absorption_at_1_per_μm_eV": 1.21, "onset_above_band_gap_eV": 0.22, "onset_of_direct_absorption_at_10_per_μm_eV": 2.85, "direct_absorption_at_589_nm_per_μm": 1.5, "efficiency_of_an_ideal_solar_cell_0.5_μm_thick_by_direct_absorption_percent": 20.9}, "ground_state": {"method": "r²SCAN+rVV10", "program": "dft", "energy_above_hull_meV_per_atom": 32, "magnetic_order": "antiferromagnetic"}, "notes_on_the_results": {"notes": ["Every transition is moved up by 0.51 eV, which makes the least direct gap 1.02 eV, as in HSE06. That is also its band gap, to within 0.02 eV.", "The transition across r²SCAN+rVV10's least direct gap is forbidden or nearly so: its Kane energy 2|p|²/m is under 0.01 eV. The first transition at that point whose mean Kane energy is 1 eV or more lies 2.34 eV higher.", "Some polarisation reaches 1 per μm at 1.20 eV, and each has done so by 2.05 eV. But they don't all reach it at once until 2.46 eV.", "Up to 8 eV, the mean ε₂, smoothed by 0.1 eV, has 7 peaks, of which the lowest in energy and the most prominent are 1.4 at 1.5 eV, 5.3 at 3.8 eV, 2.1 at 4.9 eV and 5.7 at 6.0 eV.", "Light of 589 nm lies above the direct gap, so the index there is the real part of a complex one, which we haven't tested and which can change fast with the wavelength. The mean index rises by 0.0643 from 656 to 486 nm, for an Abbe number of 23.4, which doesn't count, since the crystal absorbs at or near those wavelengths.", "Sunlight (AM1.5G) offers 48.4 mA/cm² above the band gap of 1.00 eV, of which a film 500 nm thick on a mirror, with no reflection at its front, absorbs 32.6. With only the radiative loss of a perfect absorber with that gap, a film's efficiency would be 20.9%.", "The remaining notes are on the crystal's structure and ground state.", "In r²SCAN+rVV10, a gap as narrow as this crystal's is often half the real one, or less."]}, "run_times": {"this_property": ["HSE06 single point with band energies (22 atoms, 18 k-points, bands at 5 k-points, spin-polarised): 60 s on 32 vCPUs (AMD EPYC).", "r²SCAN+rVV10 single point with independent-particle optics (22 atoms, 72 k-points, 36-point k-mesh for the optics, 280 bands, k·p interpolation between the k-points, spin-polarised): 75 s on 16 vCPUs (AMD EPYC).", "r²SCAN+rVV10 single point with independent-particle optics (22 atoms, 72 k-points, 1 k-point for the optics, 64 empty bands, spin-polarised): 3.0 min on 16 vCPUs (Intel Xeon).", "Together these used 1.7 vCPU-hours."]}}